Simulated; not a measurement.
{"formula": "WRh8", "space_group": "I4/mmm", "property": "plasma frequency and Fermi velocity", "method": {"name": "r²SCAN", "program": "The DFT code and BoltzTraP2 26.3.1", "known_error": "In our tests on 28 metals, its plasma frequencies missed the measured ones by 13% in the median and were mostly too high, most of all in the magnets Fe and FeSn, at 1.7 and 2.6 times the measured."}, "notes": ["BoltzTraP2 interpolated the bands from 7650 irreducible k-points. The sums over the Fermi surface are at 300 K, without spin–orbit coupling. The plasma frequency is Drude's, unscreened. All electrons are taken to have one mean free path λ, which isn't calculated. Correlations that make electrons heavier are left out."], "values": {"plasma_frequency_eV": 5.21, "rms_fermi_velocity_1e5_m_per_s": 3.74, "resistivity_times_mean_free_path_1e-16_ohm_m2": 7.7, "lowest_plasma_frequency_eV": 4.99, "highest_plasma_frequency_eV": 5.63, "resistivity_times_mean_free_path_along_best_axis_1e-16_ohm_m2": 6.43, "resistivity_times_mean_free_path_along_worst_axis_1e-16_ohm_m2": 8.54}, "structure": {"cell": {"a": 8.101, "c": 3.814}, "sites": [["W", "2a", 0, 0, 0], ["Rh", "8h", 0.3375, 0.3375, 0], ["Rh", "8i", 0.3313, 0, 0]], "relaxed_in": "r²SCAN", "starting_structure": "a calculated one, made by putting other elements into a structure from the Materials Project or the Crystallography Open Database and relaxing it with the learned potential PET-OMat"}, "ground_state": {"method": "r²SCAN", "program": "dft", "energy_above_hull_meV_per_atom": 0, "magnetic_order": "none"}, "notes_on_the_results": {"notes": ["The plasma frequency is 4.99 eV in the ab plane and 5.63 along c, with a root mean square of 5.21. On their own k-mesh, these sums have 1.03 states per eV and atom at the Fermi level.", "The resistivity times λ is 8.54 × 10⁻¹⁶ Ω m² in the ab plane and 6.43 along c, with a harmonic mean of 7.70."]}, "run_times": {"this_property": ["r²SCAN single point with band energies, 2 runs (9 atoms, 360 k-points): 17 s (bands at 78 k-points) and 19 s (bands at 159 k-points) on 4 vCPUs (AMD EPYC).", "r²SCAN single point with band energies, 20 runs (9 atoms, 360 k-points): from 9 s (bands at 430 k-points) to 28 s (bands at 910 k-points) on 16 vCPUs (AMD EPYC), summing to 5.3 min.", "BoltzTraP2, band interpolation and Boltzmann transport, 5 runs (9 atoms, 15 bands): from 6 s (78 irreducible k-points) to 72 s (2,730 irreducible k-points) on 4 vCPUs (AMD EPYC), summing to 1.9 min.", "BoltzTraP2, band interpolation and Boltzmann transport (9 atoms, 15 bands, 7,650 irreducible k-points): 5.2 min on 32 vCPUs (AMD EPYC).", "Together these used 4.4 vCPU-hours."]}}